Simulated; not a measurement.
{"formula": "CsLaO2", "space_group": "R-3m", "property": "refractive index and optical absorption", "method": {"name": "r²SCAN by independent particles, moved to HSE06's gap, without excitons, local fields, phonons or spin–orbit coupling", "program": "dft", "known_error": "In our tests on 54 crystals with direct gaps over 1.2 eV, it missed the refractive index measured below the gap by 3% on average, while Abbe numbers were about a quarter too high, and absorption near the edge was often only half the measured."}, "notes": ["r²SCAN misplaces the f levels of La, so the transitions from or to them are unreliable.", "The onsets share the error of HSE06's gap. In our tests on 150 semiconductors to which it gave 1 to 4 eV, HSE06 missed the measured gap by 0.3 eV on average, and was up to about 1 eV too narrow in ionic ones.", "Coordinates of k are in the reciprocal axes of the conventional cell.", "The remaining notes are on the crystal's structure and ground state.", "The gap in r²SCAN is typically 20 to 30% too narrow, by our tests."], "caution": "Some of these results are doubtful; see the notes after them.", "structure": {"cell": {"a": 3.77, "c": 20.691}, "sites": [["Cs", "3a", 0, 0, 0], ["La", "3b", 0, 0, 0.5], ["O", "6c", 0, 0, 0.2236]], "relaxed_in": "r²SCAN", "starting_structure": "a calculated one from the Alexandria database"}, "values": {"refractive_index_at_long_wavelengths": 1.91, "electronic_permittivity": 3.65, "refractive_index_at_589_nm": 1.95, "refractive_index_at_589_nm_by_polarisation": {"across c": 1.97, "along c": 1.9}, "birefringence_at_long_wavelengths": 0.062, "birefringence_at_589_nm": 0.067, "abbe_number": 34, "onset_of_direct_absorption_at_1_per_μm_eV": 4.16, "onset_above_band_gap_eV": 0.18, "onset_of_direct_absorption_at_10_per_μm_eV": 5.65, "direct_absorption_at_589_nm_per_μm": 0, "efficiency_of_an_ideal_solar_cell_0.5_μm_thick_by_direct_absorption_percent": 0.0}, "ground_state": {"method": "r²SCAN", "program": "dft", "energy_above_hull_meV_per_atom": 0, "magnetic_order": "none"}, "notes_on_the_results": {"notes": ["Every transition is moved up by 0.94 eV, which makes the least direct gap 3.98 eV, as in HSE06. That is also its band gap.", "The transition across r²SCAN's least direct gap, at the zone-boundary point k = (0, 0.5, 1), is weak: its Kane energy 2|p|²/m is 0.03 eV, as a mean over polarisations (0.01 across c and 0.07 along c). The first transition at that point whose mean Kane energy is 1 eV or more lies 2.97 eV higher.", "The polarisations' onsets lie close together: their spread, from where one reaches 1 per μm to where all do, is 0.07 eV.", "Up to 11 eV, the mean ε₂, smoothed by 0.1 eV, has peaks of 4.4 at 7.6 eV and 4.5 at 8.9 eV.", "Spin–orbit coupling, which is left out, narrows the band gap by 0.07 eV, and may move the onsets by as much."]}, "run_times": {"this_property": ["HSE06 single point with band energies (4 atoms, 64 k-points, bands at 3 k-points): 6 s on 16 vCPUs (Intel Xeon).", "r²SCAN single point with independent-particle optics (4 atoms, 242 k-points, 121-point k-mesh for the optics, 45 bands, k·p interpolation between the k-points): 10 s on 4 vCPUs (AMD EPYC).", "r²SCAN single point with independent-particle optics (4 atoms, 242 k-points, 1 k-point for the optics, 21 empty bands): 4 s on 4 vCPUs (AMD EPYC).", "Together these used 2.5 vCPU-minutes."]}}